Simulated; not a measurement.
{"formula": "LaMnGa6", "space_group": "P4/mmm", "property": "magnetic moments under pressure", "method": {"name": "r²SCAN, from cells of slightly less and more volume with the shape and atoms relaxed, at 0 K", "program": "dft", "known_error": "In our tests of r²SCAN on three strongly magnetic metals, the net moment's fall with pressure was within 12% of the measured one in two of them, but three times too small in YFe₂, and in 29 crystals whose d ln m/d ln V was 1 or more, another meta-GGA found no magnetic order in half, and typically differed by a factor of two in the rest."}, "notes": ["The remaining notes are on the crystal's structure and ground state.", "r²SCAN can give a metal moments that are too large, or that the real one lacks, and can choose the wrong order."], "structure": {"cell": {"a": 4.281, "c": 8.277}, "sites": [["La", "1a", 0, 0, 0], ["Mn", "1b", 0, 0, 0.5], ["Ga", "2h", 0.5, 0.5, 0.1474], ["Ga", "4i", 0, 0.5, 0.3267]], "relaxed_in": "r²SCAN", "starting_structure": "a calculated one from the Alexandria database"}, "values": {"log_moment_slope_with_log_volume": 1.2, "hydrostatic_bulk_modulus_GPa": 74.4}, "ground_state": {"method": "r²SCAN", "program": "dft", "energy_above_hull_meV_per_atom": 31, "magnetic_order": "ferromagnetic"}, "notes_on_the_results": {"notes": ["With 2% less and more volume (steps of 0.02 in ln V), and the shape and atoms relaxed, in the same magnetic order, the pressure changes by +1.55 and −1.42 GPa, which is a bulk modulus of 74.4 GPa. Each 1% of volume changes a by 0.39% and c by 0.23%.", "The integral of the spin density's size, which is 0.51 μB per atom, changes by −2.42% when squeezed and by +2.40% when stretched, so d ln m/d ln V is 1.20. The net moment changes by −0.033 and +0.022 μB per formula unit."]}, "run_times": {"this_property": ["r²SCAN relaxation in a fixed cell, 7 runs (8 atoms, 576 k-points, spin-polarised): from 14 s (2 steps) to 30 s (3 steps) on 16 vCPUs (Intel Xeon), summing to 2.4 min."]}}